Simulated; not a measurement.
{"material": "ZrB₁₂ on 3C-SiC(001)", "family": "contacts to silicon carbide", "design": {"semiconductor": "3C-SiC", "face": "(001)", "contact": "ZrB12"}, "name": "ZrB₁₂ on 3C-SiC(001)", "semiconductor": "3C-SiC", "semiconductor_face": "(001)", "contact": "ZrB12", "contact_structure": "relaxed from COD 8100741", "contact_space_group": "Fm-3m", "spin": "none, so any magnetic order is left out", "terminating_element": null, "segregated_element": null, "method": "Periodic cells of alternating semiconductor and contact, each with two interfaces and its own orientation of the contact, which takes the strain. The learned potential PET-MAD chose each cell's endings and arrangement. Our DFT code then relaxed all but the semiconductor's middle in r²SCAN (PAW, 480 eV). A barrier joins r²SCAN's Fermi level to the bulk's HSE06 band edges through the electrostatic potential in that middle, with spin–orbit coupling in the valence edge. It and the interface energy are means of the cell's two interfaces. The interface energy is against the bulk semiconductor and the strained contact, whose strain energy is the learned potential's, at the chemical potentials given, which are in the middle of any range that is left free, and against the pure element for any added atoms. That with no reservoir has each cell at the potentials that favour it least, of those that the two crystals allow. A relaxation has settled once its forces are under 0.12 eV/Å and the next step promises under 0.03 eV, or once they are under 0.35 eV/Å and two steps have gained under 0.03 eV.", "check_against_measurements": {"summary": "This method failed its comparison with measurements on such contacts. Against 8 published barriers of cleanly laid or reacted contacts on bare 6H-SiC, it was 0.39 eV off (root mean square), and 0.18 eV too high on average. Seven more, on oxygen-covered 3C-SiC, were 0.71 eV too low. Over all 15, the difference between two contacts was 0.51 eV off, which is worse than the 0.41 eV of predicting none, and had the right sign in only 12 of 23 pairs that differ by 0.2 eV or more. Most compounds, and interface energies, are unchecked. The calculated gaps are 0.11 to 0.14 eV under the measured ones in Hara's thesis (Kyoto University). So these values are this method's, and aren't known to be a real contact's.", "properties": {}}, "notes": ["with one cell, the barrier is that of the arrangement found, and another search could give a different one", "every interface is clean and at 0 K; the search lets the outer 3 to 4 Å of each crystal mix, which for a reactive metal can take up most or all of the contact, as that may be only 11 Å thick", "the search is short and can miss the lowest arrangement, and the barriers have no image lowering or band bending", "the k-mesh is shifted to leave out the zone's centre, so states at a band's very edge aren't sampled; a negative barrier means that the Fermi level lies in the band, and its size is rough", "VASP supplied the band edges' small steps from the k-mesh to the true extrema, and the spin–orbit shift"], "electron_barrier_eV": 0.53, "hole_barrier_eV": 1.69, "hse06_band_gap_eV": 2.22, "interface_energy_J_per_m2": 1.6, "interface_energy_with_no_reservoir_J_per_m2": 2.07, "values_are": "means over the cells", "cells_without_a_result": 0, "barrier_standard_error_eV": 0.27, "barrier_standard_error_is": "from the 0.27 eV by which such a contact's cells usually scatter", "chemical_potentials_against_the_elements_eV": {"Si": -0.36, "C": -0.36, "Zr": -1.48, "B": -0.12}, "cells": [{"contact_face": "(100)", "contact_strains_percent": [-6.9, -6.9], "area_angstrom2": 47.4, "formula": "C50B88Si55Zr8", "electron_barrier_eV": 0.53, "hole_barrier_eV": 1.69, "interface_energy_J_per_m2": 1.6, "k_mesh": [4, 4, 1], "largest_force_eV_per_angstrom": 0.08, "relaxation_settled": true, "thickest_mixed_layer_angstrom": 0.0, "contact_atoms": 96, "contact_atoms_over_3.6_angstrom_from_the_semiconductors": 70, "structure_from_the_learned_potential": {"lattice_angstrom": [[3.079, 6.157, 0.0], [-6.157, 3.079, 0.0], [0.428, -4.109, 39.439]], "species": ["B", "B", "B", "B", "B", "B", "B", "B", "Zr", "Zr", "B", "B", "B", "B", "B", "B", "B", "B", "B", "B", "B", "B", "Si", "Si", "Si", "Si", "Si", "C", "C", "C", "C", "C", "Si", "Si", "Si", "Si", "Si", "C", "C", "C", "C", "C", "Si", "Si", "Si", "Si", "Si", "C", "C", "C", "C", "C", "Si", "Si", "Si", "Si", "Si", "C", "C", "C", "C", "C", "Si", "Si", "Si", "Si", "Si", "C", "C", "C", "C", "C", "Si", "Si", "Si", "Si", "Si", "C", "C", "C", "C", "C", "Si", "Si", "Si", "Si", "Si", "C", "C", "C", "C", "C", "Si", "Si", "Si", "Si", "Si", "C", "C", "C", "C", "C", "Si", "Si", "Si", "Si", "Si", "C", "C", "C", "C", "C", "Si", "Si", "Si", "Si", "Si", "C", "C", "C", "C", "C", "Si", "Si", "Si", "Si", "Si", "B", "B", "B", "B", "B", "B", "B", "B", "B", "B", "B", "B", "Zr", "Zr", "B", "B", "B", "B", "B", "B", "B", "B", "B", "B", "B", "B", "B", "B", "B", "B", "Zr", "Zr", "B", "B", "B", "B", "B", "B", "B", "B", "B", "B", "B", "B", "B", "B", "B", "B", "B", "B", "B", "B", "B", "B", "B", "B", "Zr", "Zr", "B", "B", "B", "B", "B", "B", "B", "B", "B", "B", "B", "B", "B", "B", "B", "B"], "cartesian_positions_angstrom": [[-4.579, 5.631, -14.685], [-5.639, 3.506, -14.648], [-0.021, 2.023, -14.678], [-4.032, 4.038, -14.684], [-1.034, 5.054, -14.51], [0.053, 7.188, -14.499], [0.595, 5.565, -14.473], [-1.59, 6.688, -14.388], [-2.014, 3.058, -13.658], [-3.593, 7.681, -13.585], [0.603, 2.792, -13.265], [0.046, 4.394, -13.198], [-0.294, 1.103, -13.241], [-3.783, 5.026, -13.277], [-4.604, 3.261, -13.248], [1.161, 6.712, -13.134], [-2.154, 5.549, -13.175], [-0.926, 7.82, -13.146], [-5.1, 4.569, -12.146], [-1.03, 5.102, -11.97], [0.644, 5.436, -11.934], [-0.074, 7.103, -11.733], [1.826, 4.695, -10.408], [-1.738, 7.624, -10.339], [-1.797, 1.523, -10.302], [-4.328, 4.614, -10.328], [-1.928, 4.624, -10.296], [1.549, 3.133, -9.318], [-4.596, 3.044, -9.272], [-1.564, 3.054, -9.288], [1.606, 6.191, -9.26], [-1.582, 6.144, -9.194], [0.009, 3.089, -8.234], [-0.006, 6.14, -8.182], [-6.121, 3.105, -8.158], [-3.094, 3.049, -8.15], [-3.107, 6.181, -8.134], [-0.001, 4.606, -7.104], [0.018, 1.568, -7.097], [-3.094, 4.612, -7.08], [0.007, 7.676, -7.077], [-3.086, 7.722, -7.062], [-1.542, 4.616, -5.999], [-1.528, 1.542, -5.994], [1.532, 4.624, -5.987], [-4.62, 4.624, -5.982], [-1.539, 7.694, -5.982], [-4.619, 3.08, -4.899], [1.539, 3.084, -4.898], [1.538, 6.162, -4.902], [-1.538, 3.08, -4.906], [-1.54, 6.153, -4.903], [0.0, 6.157, -3.81], [-3.079, 3.079, -3.81], [-3.079, 6.157, -3.81], [0.0, 0.0, -3.81], [0.0, 3.079, -3.81], [-3.079, 1.539, -2.721], [-3.079, 4.618, -2.721], [-3.079, 7.696, -2.721], [0.0, 1.539, -2.721], [0.0, 4.618, -2.721], [1.539, 4.618, -1.633], [-1.539, 1.539, -1.633], [-1.539, 4.618, -1.633], [-1.539, 7.696, -1.633], [-4.618, 4.618, -1.633], [1.539, 6.157, -0.544], [-1.539, 3.079, -0.544], [-1.539, 6.157, -0.544], [-4.618, 3.079, -0.544], [1.539, 3.079, -0.544], [-3.079, 6.157, 0.544], [0.0, 0.0, 0.544], [0.0, 3.079, 0.544], [0.0, 6.157, 0.544], [-3.079, 3.079, 0.544], [-3.079, 7.696, 1.633], [0.0, 1.539, 1.633], [0.0, 4.618, 1.633], [-3.079, 1.539, 1.633], [-3.079, 4.618, 1.633], [-1.539, 4.618, 2.721], [-1.539, 7.696, 2.721], [-4.618, 4.618, 2.721], [1.539, 4.618, 2.721], [-1.539, 1.539, 2.721], [-1.539, 6.157, 3.81], [-4.618, 3.079, 3.81], [1.539, 3.079, 3.81], [1.539, 6.157, 3.81], [-1.539, 3.079, 3.81], [0.001, 3.076, 4.9], [-0.001, 6.156, 4.898], [-3.078, 3.077, 4.899], [-3.079, 6.155, 4.898], [0.001, -0.001, 4.897], [-3.074, 7.695, 5.987], [-3.076, 1.538, 5.991], [-0.0, 4.617, 5.988], [-3.084, 4.616, 5.992], [-0.001, 1.535, 5.994], [1.544, 4.616, 7.071], [-1.543, 4.614, 7.073], [-1.535, 7.7, 7.077], [-1.539, 1.524, 7.085], [-4.622, 4.616, 7.087], [-1.518, 6.161, 8.153], [-1.562, 3.066, 8.165], [1.532, 3.088, 8.169], [1.566, 6.134, 8.186], [-4.632, 3.076, 8.193], [-3.058, 6.18, 9.226], [-0.031, 3.088, 9.239], [0.024, 6.115, 9.248], [-3.098, 3.078, 9.271], [-3.07, 9.22, 9.323], [-3.094, 4.652, 10.284], [0.029, 7.624, 10.349], [-0.035, 4.589, 10.361], [-0.028, 1.557, 10.377], [-3.027, 7.68, 10.408], [-4.612, 5.0, 11.385], [-1.56, 1.793, 11.385], [1.534, 4.321, 11.421], [-1.611, 4.812, 11.424], [-1.466, 7.4, 11.501], [-2.13, 3.138, 12.826], [-3.802, 2.424, 13.028], [-4.132, 4.098, 13.058], [1.486, 5.088, 13.241], [-1.426, 4.004, 14.233], [-2.535, 1.902, 14.234], [-3.693, 5.222, 14.268], [-4.846, 3.023, 14.294], [1.092, 6.436, 14.332], [0.174, 4.6, 14.343], [-3.371, 8.622, 14.362], [-4.212, 6.852, 14.374], [-1.565, 6.665, 14.685], [-0.032, 2.009, 14.75], [-2.556, 4.657, 15.483], [-3.679, 2.472, 15.569], [-2.055, 3.015, 15.59], [-4.191, 4.104, 15.599], [2.013, 6.168, 15.772], [0.952, 4.02, 15.777], [0.419, 5.628, 15.745], [-3.614, 7.649, 15.782], [-2.123, 5.548, 16.867], [-0.562, 0.987, 16.957], [-1.052, 7.702, 16.892], [0.459, 3.037, 16.962], [-0.533, 6.101, 16.96], [-5.101, 4.538, 16.937], [-2.644, 7.156, 16.967], [-1.157, 2.561, 16.933], [1.483, 5.093, 17.941], [-3.13, 3.546, 17.864], [-3.103, 6.096, 18.259], [-1.593, 1.542, 18.277], [-0.07, 7.148, 18.268], [-4.664, 5.557, 18.279], [-2.086, 8.154, 18.27], [-0.608, 3.524, 18.277], [-1.104, 5.099, 18.26], [-5.659, 3.572, 18.278], [-0.962, 7.882, 19.55], [0.573, 3.26, 19.524], [-2.217, 5.374, 19.55], [-0.676, 0.761, 19.527], [-2.43, 7.046, 19.733], [-0.895, 2.432, 19.726], [-0.748, 6.205, 19.733], [-5.363, 4.666, 19.726], [-3.549, 2.708, 20.81], [1.064, 4.242, 20.794], [-2.709, 4.387, 20.812], [1.909, 5.931, 20.796], [-1.875, 2.919, 20.995], [-3.422, 7.54, 20.991], [-4.386, 4.176, 20.998], [0.238, 5.71, 20.997], [-0.046, 2.008, 22.673], [-1.593, 6.621, 22.595], [-4.658, 3.045, 22.271], [-0.03, 4.532, 22.254], [-1.603, 4.035, 22.279], [-3.153, 8.708, 22.25], [-3.646, 5.069, 22.273], [1.017, 6.629, 22.252], [-2.602, 2.032, 22.28], [-4.197, 6.624, 22.251], [-2.605, 4.602, 23.578], [2.037, 6.192, 23.591], [-3.657, 2.493, 23.572], [0.938, 3.978, 23.595], [-4.206, 4.084, 23.643], [0.461, 5.595, 23.569], [-2.05, 3.012, 23.666], [-3.647, 7.652, 23.573]]}, "structure_relaxed_in_r2scan": {"lattice_angstrom": [[3.079, 6.157, 0.0], [-6.157, 3.079, 0.0], [0.443, -4.104, 39.392]], "species": ["B", "B", "B", "B", "B", "B", "B", "B", "Zr", "Zr", "B", "B", "B", "B", "B", "B", "B", "B", "B", "B", "B", "B", "Si", "Si", "Si", "Si", "Si", "C", "C", "C", "C", "C", "Si", "Si", "Si", "Si", "Si", "C", "C", "C", "C", "C", "Si", "Si", "Si", "Si", "Si", "C", "C", "C", "C", "C", "Si", "Si", "Si", "Si", "Si", "C", "C", "C", "C", "C", "Si", "Si", "Si", "Si", "Si", "C", "C", "C", "C", "C", "Si", "Si", "Si", "Si", "Si", "C", "C", "C", "C", "C", "Si", "Si", "Si", "Si", "Si", "C", "C", "C", "C", "C", "Si", "Si", "Si", "Si", "Si", "C", "C", "C", "C", "C", "Si", "Si", "Si", "Si", "Si", "C", "C", "C", "C", "C", "Si", "Si", "Si", "Si", "Si", "C", "C", "C", "C", "C", "Si", "Si", "Si", "Si", "Si", "B", "B", "B", "B", "B", "B", "B", "B", "B", "B", "B", "B", "Zr", "Zr", "B", "B", "B", "B", "B", "B", "B", "B", "B", "B", "B", "B", "B", "B", "B", "B", "Zr", "Zr", "B", "B", "B", "B", "B", "B", "B", "B", "B", "B", "B", "B", "B", "B", "B", "B", "B", "B", "B", "B", "B", "B", "B", "B", "Zr", "Zr", "B", "B", "B", "B", "B", "B", "B", "B", "B", "B", "B", "B", "B", "B", "B", "B"], "cartesian_positions_angstrom": [[-4.58, 5.648, -14.662], [-5.666, 3.487, -14.613], [-0.038, 2.031, -14.643], [-4.042, 4.032, -14.678], [-1.053, 5.055, -14.462], [0.051, 7.192, -14.45], [0.568, 5.568, -14.439], [-1.59, 6.684, -14.346], [-2.03, 3.061, -13.638], [-3.601, 7.667, -13.541], [0.613, 2.792, -13.24], [0.045, 4.379, -13.161], [-0.291, 1.097, -13.207], [-3.784, 5.043, -13.274], [-4.631, 3.247, -13.231], [1.161, 6.716, -13.095], [-2.163, 5.567, -13.134], [-0.954, 7.826, -13.107], [-5.086, 4.568, -12.149], [-1.051, 5.031, -11.974], [0.603, 5.47, -11.909], [-0.03, 7.133, -11.702], [1.825, 4.689, -10.406], [-1.709, 7.626, -10.338], [-1.781, 1.536, -10.286], [-4.342, 4.608, -10.315], [-1.915, 4.598, -10.279], [1.54, 3.129, -9.31], [-4.605, 3.04, -9.256], [-1.569, 3.049, -9.253], [1.602, 6.182, -9.257], [-1.58, 6.133, -9.202], [0.006, 3.085, -8.218], [-0.011, 6.133, -8.181], [-6.128, 3.1, -8.154], [-3.101, 3.041, -8.136], [-3.106, 6.178, -8.139], [0.001, 4.605, -7.094], [0.02, 1.56, -7.087], [-3.094, 4.611, -7.078], [0.003, 7.667, -7.068], [-3.084, 7.714, -7.059], [-1.543, 4.615, -5.998], [-1.529, 1.538, -5.993], [1.535, 4.62, -5.987], [-4.62, 4.621, -5.98], [-1.54, 7.689, -5.98], [-4.618, 3.077, -4.897], [1.54, 3.081, -4.896], [1.539, 6.158, -4.899], [-1.538, 3.078, -4.905], [-1.54, 6.149, -4.899], [0.0, 6.157, -3.81], [-3.079, 3.079, -3.81], [-3.079, 6.157, -3.81], [0.0, 0.0, -3.81], [0.0, 3.079, -3.81], [-3.079, 1.539, -2.721], [-3.079, 4.618, -2.721], [-3.079, 7.696, -2.721], [0.0, 1.539, -2.721], [0.0, 4.618, -2.721], [1.539, 4.618, -1.633], [-1.539, 1.539, -1.633], [-1.539, 4.618, -1.633], [-1.539, 7.696, -1.633], [-4.618, 4.618, -1.633], [1.539, 6.157, -0.544], [-1.539, 3.079, -0.544], [-1.539, 6.157, -0.544], [-4.618, 3.079, -0.544], [1.539, 3.079, -0.544], [-3.079, 6.157, 0.544], [0.0, 0.0, 0.544], [0.0, 3.079, 0.544], [0.0, 6.157, 0.544], [-3.079, 3.079, 0.544], [-3.079, 7.696, 1.633], [0.0, 1.539, 1.633], [0.0, 4.618, 1.633], [-3.079, 1.539, 1.633], [-3.079, 4.618, 1.633], [-1.539, 4.618, 2.721], [-1.539, 7.696, 2.721], [-4.618, 4.618, 2.721], [1.539, 4.618, 2.721], [-1.539, 1.539, 2.721], [-1.539, 6.157, 3.81], [-4.618, 3.079, 3.81], [1.539, 3.079, 3.81], [1.539, 6.157, 3.81], [-1.539, 3.079, 3.81], [0.0, 3.078, 4.901], [-0.002, 6.158, 4.899], [-3.078, 3.078, 4.9], [-3.079, 6.157, 4.898], [0.0, 0.002, 4.9], [-3.075, 7.696, 5.984], [-3.079, 1.539, 5.991], [-0.001, 4.618, 5.988], [-3.086, 4.619, 5.989], [-0.002, 1.539, 5.997], [1.544, 4.622, 7.071], [-1.547, 4.618, 7.07], [-1.538, 7.7, 7.079], [-1.542, 1.529, 7.086], [-4.621, 4.621, 7.089], [-1.524, 6.16, 8.151], [-1.569, 3.076, 8.16], [1.532, 3.095, 8.168], [1.56, 6.138, 8.18], [-4.63, 3.078, 8.185], [-3.059, 6.183, 9.233], [-0.037, 3.1, 9.228], [0.02, 6.128, 9.247], [-3.103, 3.089, 9.274], [-3.071, 9.228, 9.311], [-3.1, 4.657, 10.299], [0.025, 7.633, 10.35], [-0.04, 4.604, 10.348], [-0.03, 1.568, 10.344], [-3.031, 7.694, 10.404], [-4.639, 4.991, 11.373], [-1.542, 1.779, 11.378], [1.526, 4.34, 11.409], [-1.608, 4.786, 11.436], [-1.469, 7.412, 11.499], [-2.099, 3.095, 12.801], [-3.768, 2.476, 13.0], [-4.222, 4.127, 13.072], [1.483, 5.078, 13.246], [-1.416, 4.033, 14.2], [-2.534, 1.905, 14.191], [-3.674, 5.236, 14.228], [-4.865, 3.024, 14.255], [1.084, 6.438, 14.304], [0.16, 4.63, 14.327], [-3.372, 8.61, 14.337], [-4.197, 6.856, 14.37], [-1.576, 6.669, 14.638], [-0.027, 2.025, 14.721], [-2.56, 4.659, 15.44], [-3.677, 2.501, 15.532], [-2.053, 3.019, 15.541], [-4.19, 4.122, 15.554], [2.026, 6.19, 15.738], [0.944, 4.03, 15.77], [0.404, 5.656, 15.715], [-3.597, 7.652, 15.76], [-2.13, 5.539, 16.84], [-0.543, 1.019, 16.918], [-1.048, 7.738, 16.873], [0.448, 3.036, 16.939], [-0.549, 6.122, 16.94], [-5.074, 4.547, 16.916], [-2.634, 7.154, 16.96], [-1.172, 2.581, 16.91], [1.48, 5.103, 17.94], [-3.133, 3.539, 17.904], [-3.093, 6.073, 18.24], [-1.58, 1.534, 18.246], [-0.054, 7.167, 18.235], [-4.656, 5.564, 18.257], [-2.091, 8.184, 18.245], [-0.604, 3.548, 18.248], [-1.121, 5.103, 18.235], [-5.666, 3.588, 18.252], [-0.959, 7.887, 19.526], [0.578, 3.266, 19.502], [-2.202, 5.402, 19.555], [-0.669, 0.781, 19.52], [-2.397, 7.055, 19.737], [-0.866, 2.437, 19.73], [-0.766, 6.235, 19.744], [-5.389, 4.693, 19.746], [-3.539, 2.749, 20.75], [1.079, 4.278, 20.737], [-2.72, 4.377, 20.76], [1.902, 5.914, 20.738], [-1.887, 2.941, 20.948], [-3.425, 7.554, 20.951], [-4.376, 4.184, 20.976], [0.25, 5.721, 20.966], [-0.026, 2.008, 22.578], [-1.592, 6.621, 22.547], [-4.67, 3.044, 22.245], [-0.032, 4.543, 22.231], [-1.586, 4.026, 22.259], [-3.151, 8.703, 22.231], [-3.649, 5.093, 22.255], [1.022, 6.639, 22.227], [-2.566, 2.044, 22.249], [-4.173, 6.646, 22.235], [-2.61, 4.59, 23.551], [2.045, 6.222, 23.567], [-3.639, 2.511, 23.532], [0.933, 3.971, 23.571], [-4.226, 4.094, 23.614], [0.474, 5.591, 23.545], [-2.024, 3.01, 23.651], [-3.658, 7.675, 23.567]]}}], "notes_on_the_results": {"notes": ["the search could add or remove atoms at the chemical potentials given, as if from a reservoir, and the interface energy includes what that gained; had the two crystals been their only source, with pure elements left over, the same cells would give 2.07 J/m², or less if those elements reacted in turn"]}, "run_times": ["structure search with the learned potential PET-MAD (201 atoms): 1,238 s on 16 vCPUs (AMD EPYC).", "r²SCAN relaxation in our DFT code (201 atoms): 136 s on 16 vCPUs (AMD EPYC).", "r²SCAN single point in our DFT code (201 atoms): 736 s on 16 vCPUs (AMD EPYC)."]}